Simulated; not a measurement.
{"formula": "TiPd2Cu", "space_group": "P4/mmm", "property": "electric field gradients and quadrupole couplings", "method": {"name": "r²SCAN", "program": "our DFT code", "known_error": "In our tests on 74 crystals, 83 quadrupole couplings of various elements lay typically 10% from the measured ones, and within 25% four times in five, though small ones can be far off."}, "notes": ["The gradients are for atoms at rest. Vzz is the tensor's principal value of largest size. A coupling is the size of eQVzz/h, for the isotope's tabulated quadrupole moment Q (Stone, IAEA, INDC(NDS)-0833, 2021).", "The gradient at Pd is what is left of large parts that cancel. In our repeats of gradients over 0.3 × 10²¹ V/m² that passed our other checks, our DFT code's and VASP's sizes differed by over a quarter at 3 of 36 sites of Pd and 12 of 55 of Pt."], "caution": "Some of these results are doubtful; see the notes after them.", "structure": {"cell": {"a": 3.223, "c": 5.52}, "sites": [["Ti", "1a", 0, 0, 0], ["Pd", "2h", 0.5, 0.5, 0.2543], ["Cu", "1b", 0, 0, 0.5]], "relaxed_in": "r²SCAN", "starting_structure": "a calculated one from the Alexandria database"}, "values": {"sites": {"Ti": {"Vzz_1e21_V_per_m2": 2.0, "asymmetry": 0.0, "isotope": "49Ti", "quadrupole_coupling_size_MHz": 11.9, "highest_NQR_line_MHz": 2.56}, "Pd": {"Vzz_1e21_V_per_m2": -4.85, "asymmetry": 0.0, "isotope": "105Pd", "quadrupole_coupling_size_MHz": 77.3, "highest_NQR_line_MHz": 23.2}, "Cu": {"Vzz_1e21_V_per_m2": 5.33, "asymmetry": 0.0, "Vzz_axis": "along c (towards a neighbouring Ti)", "isotope": "63Cu", "quadrupole_coupling_size_MHz": 28.3, "highest_NQR_line_MHz": 14.2}}}, "ground_state": {"method": "r²SCAN", "program": "our DFT code", "energy_above_hull_meV_per_atom": 60, "magnetic_order": "none"}, "notes_on_the_results": {"notes": ["By Löwdin's projections, Cu's d orbitals hold 9.77 electrons, and dxy + dx²−y² − (dxz + dyz)/2 − dz² is +0.07, with z along the axis of Vzz. These counts move charge from anions to cations, so they compare only between sites with like neighbours, and to about 0.03 electron. A positive imbalance makes Vzz more positive, but uneven p orbitals, which aren't counted, often outweigh it.", "At Ti and Pd, a coarser mesh of k-points may change the gradient by up to a quarter, or by 0.04 × 10²¹ V/m² where it is small.", "The remaining notes are on the crystal's structure and ground state.", "The crystal lies 60 meV per atom above another structure of this formula, one from Alexandria in space group I4/mmm."]}, "run_times": {"this_property": ["Our DFT code, r²SCAN single point with electric field gradients (4 atoms, 17,500 k-points): 14 s on 16 vCPUs (Intel Xeon).", "Our DFT code, r²SCAN single point with electric field gradients (4 atoms, 6,480 k-points): 24 s on 4 vCPUs (Intel Xeon).", "Our DFT code, r²SCAN single point (4 atoms, 3,600 k-points): 30 s on 4 vCPUs (Intel Xeon).", "Together these used 7.3 vCPU-minutes."]}}